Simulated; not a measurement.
{"series": "H that leaves one passivated site, to end in a nearby bond (at H100, a dangling bond on In, backed by two As and two O) in a stack of Al₂O₃ on In-terminated InAs(001), by the charge", "what_changes": "the charge", "about": "These values are gathered from the members' own records, and the series may have further members that aren't given here. A pair of members is compared in the methods that have both. The methods disagree on it if two put it in opposite orders, each by more than any stated margin, and it's otherwise too close to tell if one is within that margin. Signs are counted likewise. A percentage is null where the mean size is within the margin. Agreement between methods doesn't show that they're right.", "quantities": [{"quantity": "the top's height over the separated reactants, with the site neutral, any molecule in the gas and any carrier at the band edge of InAs, in eV", "methods_and_checks": [{"for": ["no added charge"], "about": "Plane-wave PAW DFT, with waves that fade out about a cutoff of 510 eV and end at 561, the one k-point (¼, ¼, ¼) and 0.01 eV of Gaussian smearing. A learned potential proposed each route, and r²SCAN and HSE06 each relaxed its ends and its elastic band, unless a member's note says otherwise. The other hybrids are single points on HSE06's path, and the other functionals on r²SCAN's. Each member has its own lowest route, so the partner atoms can differ, as well as what the series changes. A route has a start and an end. Each is this route's own local minimum, with the reactants or the products side by side, and their lowest form can lie well under it. Against 10 measured activation energies of H₂'s reaction with dangling bonds and of the H's loss, with zero-point terms, HSE06 was 0.35 eV off on average (16% of their size). That missed our marks, but beat predicting no change between like cases. The others' mean misses were: HISS 0.36 eV (17%), r²SCAN 0.39 eV (18%). At the Si and Ge of a channel, its barriers counted from H₂ in the gas were on average 0.33 eV too low (21%), and its energies to free an H atom 0.48 eV too high (18%). Some of the measured barriers count from H₂ dissolved in the oxide, which could move that first error by 0.1 eV (6%) either way. Those are all in Si, SiGe, SiC or SiO₂, and no other material's, passivant's or step's energy was checked."}, {"for": ["+1"], "about": "Plane-wave PAW DFT, with waves that fade out about a cutoff of 510 eV and end at 561, the one k-point (¼, ¼, ¼) and 0.01 eV of Gaussian smearing. A learned potential proposed each route, and r²SCAN and HSE06 each relaxed its ends and its elastic band, unless a member's note says otherwise. The other hybrids are single points on HSE06's path, and the other functionals on r²SCAN's. Each member has its own lowest route, so the partner atoms can differ, as well as what the series changes. A route has a start and an end. Each is this route's own local minimum, with the reactants or the products side by side, and their lowest form can lie well under it. Against 10 measured activation energies of H₂'s reaction with dangling bonds and of the H's loss, with zero-point terms, HSE06 was 0.35 eV off on average (16% of their size). That missed our marks, but beat predicting no change between like cases. The others' mean misses were: HISS 0.36 eV (17%), r²SCAN 0.39 eV (18%). At the Si and Ge of a channel, its barriers counted from H₂ in the gas were on average 0.33 eV too low (21%), and its energies to free an H atom 0.48 eV too high (18%). Some of the measured barriers count from H₂ dissolved in the oxide, which could move that first error by 0.1 eV (6%) either way. Those are all in Si, SiGe, SiC or SiO₂, and no other material's, passivant's or step's energy was checked. For Al₂O₃ on In-terminated InAs(001), the HSE06 barrier for holes from InAs into amorphous Al₂O₃, as a mean over its interfaces, is 0.59 eV (22%) under the median of 2 laboratories' measurements. For Al₂O₃ on In-terminated InAs(001), the HSE06 barrier for electrons from the valence edge of InAs into amorphous Al₂O₃, as a mean over its interfaces, is 0.10 eV (3%) under the median of 2 laboratories' measurements. "}], "members": [{"member": "no added charge", "note": "It breaks As78–In81, As80–In88, In84–O167, In88–O91 and In88–H257. It forms As80–H257, In81–In88, In87–O167 and O91–Al113. The two functionals' paths differ, so only the values on HSE06's, whose climbed top is the lower, are given here. In HSE06 In88 doesn't end bare, but bonded to In81 too. In HSE06 and r²SCAN H257 ends on As80 alone, and not midway in a bond. In HSE06 the program warned that an end may lie above its minimum, which would make the barrier from it too low. In HSE06 the path passes a well of at least 0.68 eV, so it is more than one step, and only one of its tops was climbed. In HSE06 the path dips at least 0.08 eV under its start on that side of the top, so the barrier from that dip is higher. HSE06's band came to another top than r²SCAN's, with an atom over 0.7 Å away. So their barriers differ by the route as well as by the functional, and the top's vibrations aren't those of HSE06's.", "HSE06": 1.03, "HISS": 1.42}, {"member": "+1", "note": "It breaks As80–In83, In84–O167, In88–H257, O98–Al214, O129–Al232 and Al179–O189. It forms As80–H257, In81–O215, In87–O167, In87–O228, Al116–O129, Al134–O172, Al136–O189 and O137–Al200. In HSE06 and r²SCAN H257 ends on As80 alone, and not midway in a bond. In HSE06 and r²SCAN an atom over 5 Å away moves by over 0.4 Å between the ends, so the energies may include a change in the stack itself. In HSE06 the start lies under 0.03 eV below the top, and so is hardly a minimum. In HSE06 the path from the start has to climb at least 0.45 eV out of a well past the top, which is more than its barrier. So no rate is given that way. In HSE06 the path passes a well of at least 0.45 eV, so it is more than one step, and only one of its tops was climbed. The two paths differ in whether O180–Al240 changes, so some of the functionals' spread may come from that.", "r²SCAN": 0.32}]}]}